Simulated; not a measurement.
{"property": "XPS core-level shifts at a defect", "host": "monoclinic ZrO₂", "formula": "ZrO2", "space_group": "P2_1/c", "defect": "Ir on a site of Zr", "symbol": "Ir_Zr(-3)", "charge": -3, "series": ["Core-level shifts of Ir in monoclinic ZrO₂", "Core-level shifts of the host's atoms around a guest on a site of Zr in monoclinic ZrO₂"], "method": "Every value is calculated by DFT, and not measured, in the plane-wave PAW program VASP 6.6.1. The cell has 144 sites, on a lattice from r²SCAN in our DFT code, with one mean-value k-point, a cutoff of 410 eV and the PAW files Ir, O and Zr_sv. The start is the lowest state of this charge in an earlier search of many sites, shapes and spins, in r²SCAN and HSE06. Its relaxation is in the meta-GGA r²SCAN, as a closed shell. That state's bonds, charges and core levels are used to choose at most three atoms, within 5.5 Å of the defect. On that structure, r²SCAN, the screened hybrid HSE06 and the GGA PBEsol give each one's binding energy as the difference of two total energies (ΔSCF), without and with a whole core hole. Its electron leaves the cell, the valence electrons relax, and the atoms and the other core electrons are held. The hole has no spin, and there is no spin–orbit coupling. Such an energy holds a constant of the PAW file, so only its shift is given, from a reference in the same supercell. Our own code aligns each cell with the perfect one by its far atoms' core levels, and takes out the potential of a charged defect's images, as Kumagai and Oba's point charges (Phys. Rev. B 89, 195205) in the crystal's calculated static permittivity. Bader charges are from critic2, with the smooth valence density summed in the whole density's basins, so they can differ from all-electron ones. The warm-ups start from neutral atoms' density, which in a charged cell draws a harmless warning from VASP's mixer (BRMIX).", "definitions": "A positive shift is to a higher binding energy. It's that between two peaks of one sample, with one Fermi level, in the limit of few defects. A defect that moves the Fermi level also moves all the peaks together, which isn't counted. A charged defect's own potential is counted, with no screening by free carriers or by a nearby defect of the other sign. The initial-state part is from the Kohn–Sham core level in the ground state, and the screening part is the rest, which is negative where the electrons screen the hole better than at the reference. The final state is the one that an SCF with a closed shell reached, and there are no satellites, widths or intensities. Few atoms lie beside a dilute defect, so a shift doesn't show that its peak could be seen. A small v is a vacancy.", "lab_check": "This method missed its lab check, whose mark was a mean miss of 25%. On 36 shifts of a host's atom with one or two known bonds changed, r²SCAN's mean miss was 0.63 eV, or 56% of the measured shifts' mean size (59% in HSE06 and 52% in PBEsol). Of the 34 that were measured at 0.3 eV or more, it gave 33 the right sign and 1 almost no shift, but it gave the smaller shift of Si–H in silicon the wrong sign. All are lines of O, C, Si, Ge or As, so no metal's line was checked, and none was measured at a lone defect in a bulk crystal. They are of the same bond at a surface, at an interface or in a film, where its strain, screening and charge differ. Our shift was too large in 13 of the 14 where our defect was charged (mostly O–H), and too small in 15 of the 22 where it was neutral. On 6 shifts between two forms of a guest, mostly in heavily doped or implanted samples, r²SCAN's mean miss was 2.55 eV (89%), with every sign right. Most of that miss is from two shifts in SiO₂ between forms of opposite charge, which it made about 2.5 times too large.", "known_error": "In our tests in r²SCAN, a cell about twice as large moved 35 shifts at 16 charged defects by a mean 0.02 eV (1.5% of their mean size) and at most 0.08, and 12 shifts at 6 neutral ones by a mean 0.04 eV (6%) and at most 0.15, at a deep defect in silicon. A cutoff of 600 eV with harder PAW files for the light elements moved 20 shifts by a mean 0.01 eV (0.7%). Like atoms' core levels in the perfect cells differ by up to 0.04 eV, and mostly by under 0.01, so a shift of under 0.1 eV means little. Searching 47 defects again, with three times the random moves, found a state that was over 0.1 eV lower at 5 of their 154 stable charges (3%), all in oxides.", "notes": ["Ir's PAW file holds its 5s and 5p shells frozen. It wasn't tested, but in our tests on gas molecules such files made W's and Pt's 4f shifts 31 and 4% larger than all-electron ΔSCF's in PySCF."], "lines": [{"line": "Ir 4f", "atom": "Ir1", "which": "the defect's own Ir", "neighbours_in_r²SCAN": "4 O at 2.00 to 2.08 Å and 2 Zr at 2.68 to 2.78 Å", "Bader_charge_in_r²SCAN_e": 0.57, "against": "the line of Ir_Zr(-1) in the same crystal", "shift_eV": {"r²SCAN": -2.01, "HSE06": -2.43, "PBEsol": -1.76}, "agreement_between_methods": "The three methods agree on the sign. They span 0.67 eV, or 32% of their mean size.", "parts_in_r²SCAN_eV": {"initial_state": -1.56, "screening": -0.45}, "alignment_and_images_included_in_r²SCAN_eV": -0.3, "reference_sites_in_r²SCAN": [{"neighbours": "6 O at 2.01 to 2.21 Å", "Bader_charge_e": 1.4}]}, {"line": "O 1s", "atom": "O4", "which": "the O whose bonds the defect changes most, or one of several such, which is on or near a site of its own, 2.1 Å from the nearest part of the defect", "neighbours_in_r²SCAN": "1 Ir at 2.07 Å and 3 Zr at 2.11 to 2.25 Å", "Bader_charge_in_r²SCAN_e": -1.25, "against": "the line of O on the same kind of site in the perfect crystal", "shift_eV": {"r²SCAN": -0.53, "HSE06": -0.59, "PBEsol": -0.43}, "shift_from_the_mean_line_of_all_its_sites_eV": {"r²SCAN": -0.31, "HSE06": -0.34, "PBEsol": -0.21}, "agreement_between_methods": "The three methods agree on the sign. They span 0.16 eV, or 31% of their mean size.", "parts_in_r²SCAN_eV": {"initial_state": -0.42, "screening": -0.11}, "alignment_and_images_included_in_r²SCAN_eV": -0.51, "reference_sites_in_r²SCAN": [{"is_this_atom's": true, "share": 0.5, "neighbours": "4 Zr at 2.15 to 2.27 Å", "Bader_charge_e": -1.36, "shift_from_the_mean_eV": 0.22}, {"share": 0.5, "neighbours": "3 Zr at 2.05 to 2.16 Å", "Bader_charge_e": -1.3, "shift_from_the_mean_eV": -0.22}]}, {"line": "Zr 3d", "atom": "Zr9", "which": "the Zr whose bonds the defect changes most, or one of several such, which is on or near a site of its own, 2.7 Å from the nearest part of the defect", "neighbours_in_r²SCAN": "7 O at 2.09 to 2.29 Å and 1 Ir at 2.68 Å", "Bader_charge_in_r²SCAN_e": 2.54, "against": "the line of Zr in the perfect crystal", "shift_eV": {"r²SCAN": -1.21, "HSE06": -1.28, "PBEsol": -1.13}, "agreement_between_methods": "The three methods agree on the sign. They span 0.15 eV, or 12% of their mean size.", "parts_in_r²SCAN_eV": {"initial_state": -0.91, "screening": -0.3}, "alignment_and_images_included_in_r²SCAN_eV": -0.49, "reference_sites_in_r²SCAN": [{"neighbours": "7 O at 2.05 to 2.27 Å", "Bader_charge_e": 2.66}]}], "structure_in_r²SCAN": {"shape": "One Ir lies between the sites, with 4 O at 2.00 to 2.08 Å and 2 Zr at 2.68 to 2.78 Å. A 7-fold site of Zr is empty, 1.03 Å from the Ir.", "largest_force_eV_per_Å": 0.02, "nearest_and_most_shifted_atoms": {"columns": "atom, x, y and z (Å from the defect's middle), Bader charge (e), and initial-state shift (eV; Ir 4f, O 1s and Zr 3d) from its own site in the perfect crystal, or for one of the defect's own atoms from its reference", "rows": ["Ir1 0.058 -0.510 -0.038 +0.57 -1.56", "O2 -1.616 -0.708 1.032 -1.17 -0.37", "O3 -0.877 -0.283 -1.818 -1.19 -0.07", "O4 1.824 -0.660 -1.117 -1.25 -0.42", "O5 1.148 -0.600 1.737 -1.25 -0.02", "O6 -1.823 1.774 -0.362 -1.20 -1.10", "O7 0.700 2.128 1.590 -1.28 -1.03", "O8 1.207 2.221 -1.271 -1.29 -0.93", "Zr9 2.152 -2.105 0.445 +2.54 -0.91", "Zr10 0.408 -1.684 -2.532 +2.56 -0.73", "Zr11 -0.516 -1.614 2.604 +2.60 -0.48", "O12 1.059 -3.265 -1.204 -1.35 -0.53", "O13 0.613 -3.295 1.480 -1.36 -0.51", "Zr14 -2.483 0.989 -2.078 +2.64 -0.62", "Zr15 2.145 3.078 0.451 +2.65 -0.59", "Zr16 -2.983 -2.096 0.477 +2.62 -0.54", "Zr17 2.603 0.981 -2.182 +2.65 -0.73", "Zr18 -2.945 3.108 0.455 +2.60 -0.85"]}, "references": {"Ir_Zr(-1)": "One Ir lies 0.31 Å from a 7-fold site of Zr, with 6 O at 2.01 to 2.21 Å."}, "primitive_cell_Å": ["5.1534 0.0000 -0.0098", "0.0000 5.2249 0.0000", "-0.8617 0.0000 5.2606"], "supercell_matrix": [[-1, -2, -1], [1, -2, 1], [-2, 1, 1]], "nearest_image_Å": 12.5}, "run_times": ["r²SCAN relaxation in VASP, with core levels and a triplet's single point, 2 runs (144 atoms): 1,079 to 1,101 s each on 16 vCPUs (AMD EPYC).", "r²SCAN relaxation of the perfect cell in VASP, with core levels and Bader charges (144 atoms): 405 s on 16 vCPUs (AMD EPYC).", "r²SCAN single point in VASP, and its Bader charges in critic2, 3 runs (144 atoms): 212 to 341 s each on 16 vCPUs (AMD EPYC).", "r²SCAN single points without a core hole and with each, in VASP, from a semilocal warm-up, 4 runs (144 atoms): 577 to 853 s each on 16 vCPUs (AMD EPYC).", "HSE06 single point without a core hole, in VASP, from a semilocal warm-up, 3 runs (144 atoms): 998 to 1,351 s each on 16 vCPUs (AMD EPYC).", "HSE06 single point with a core hole, in VASP, from a semilocal warm-up, 7 runs (144 atoms): 743 to 1,337 s each on 16 vCPUs (AMD EPYC).", "PBEsol single points without a core hole and with each, in VASP, from a semilocal warm-up, 4 runs (144 atoms): 192 to 630 s each on 16 vCPUs (AMD EPYC).", "PBEsol single point without a core hole, in VASP, from a semilocal warm-up (144 atoms): 140 s on 16 vCPUs (AMD EPYC)."]}